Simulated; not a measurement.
{"property": "adsorption energy", "adsorbate": "AlMe2(OiPr)", "adsorbate_name": "isopropoxodimethylaluminium", "adsorbate_formula": "C5H13AlO", "surface": "a free monolayer of WS₂", "series": ["Adsorption of compounds of Al on a free monolayer of WS₂, changing the ligands", "Adsorption of AlMe2(OiPr) on layered materials, changing the material"], "definition": "The energy of the slab with one adsorbate, less those of the relaxed clean slab and the free adsorbate, so that a negative one means binding. It has no zero-point, thermal or spin–orbit term.", "method": "Plane-wave PAW DFT, with a dipole correction and Gaussian smearing of 0.01 eV, extrapolated to none. r²SCAN+rVV10 relaxed the slabs at a cutoff of 570 eV with a shifted 2×2 mesh. rev-vdW-DF2, RPBE-D3, HSE06-D3 and ωB97M-V are self-consistent single points on those structures, at 510 eV (570 for ωB97M-V). D3 is the dftd3 library's, with zero damping for RPBE and Becke–Johnson damping for HSE06. The free adsorbate is in a box, at Γ, relaxed from a conformer that the learned potential OrbMol chose. The DFT code's cutoffs are the middle of a smooth edge, and its single points have its search for lower electronic states. The slab's runs have no spin, and that with the adsorbate was tested for a magnetic state.", "slab": "The sheet has the bulk crystal's lattice, and one atom is held so that it can't drift. Its cell has 32 S and 16 W, and one adsorbate on one side, which is 0.72 per nm².", "search": "The learned potential PET-MAD with D3 and another learned potential proposed poses from 240 starts and 48 further moves. DFT took a few steps in 10 trials, and went on to relax 4. The search was for the whole molecule, and didn't look for its reactions, whose products may lie much lower. Starts were put in contact, so a barrier may lie between the gas and a structure here.", "known_errors": "Against 9 measured energies of hydrocarbons, N₂ and CO on graphite or graphene, r²SCAN+rVV10 passed our check. It missed them by 0.01 eV on average (3% of their mean), and changes between like cases by 0.02 eV (7%). The other methods' errors in the energies were 6% in rev-vdW-DF2 and 6% in RPBE-D3. None of those adsorbates had Al, so this case counts as unchecked. In 76 adsorptions of molecules on silicon and, less often, its oxide and nitride, mostly weak ones, the mean differences from our values corrected to CCSD(T) were 8% (0.05 eV) for r²SCAN+rVV10, 10% for rev-vdW-DF2, 12% for ωB97M-V, 15% for RPBE-D3 and 17% for HSE06-D3. In 70 random cases, two searches that were at least as thorough as this one differed by over 0.05 eV in five (by up to 1.2 eV, or about 50%), and in a sixth only one of them found a minimum with the molecule whole. So a lower structure is missed in a few per cent or more. In 25 cases, 1.3 to 2 times the area moved the energy by 0.02 eV on average (1%), and 0.19 at most. In 27 cases on nine crystalline faces, a slab half as thick again moved it by 0.01 eV on average (1%) and 0.08 at most, but on rutile TiO₂(110) the thickness moved it by up to 0.3 eV (12%).", "notes": ["The energies count from a single molecule, but its vapour can be largely dimers or larger clusters, from which it would bind less strongly."], "adsorption_energy_eV": {"r²SCAN+rVV10": -0.67, "rev-vdW-DF2": -0.62, "RPBE-D3": -0.74, "HSE06-D3": -0.99, "ωB97M-V": -0.78}, "agreement": "The 5 functionals agree on the sign. They span 0.37 eV, or 55% of r²SCAN+rVV10's value.", "log10_of_the_desorption_rate_per_s": {"about": "Only an estimate, which takes the binding energy for the barrier. Its prefactor of 1e16 per second is assumed, and could be off by two or three powers of ten. Each 0.1 eV of error in the energy is about another, and r²SCAN+rVV10 mostly binds too strongly, so the true rate is probably higher, and may lie outside the range. A reaction may come first.", "150 °C": {"r²SCAN+rVV10": 8, "range_over_the_functionals": [4, 9]}, "300 °C": {"r²SCAN+rVV10": 10, "range_over_the_functionals": [7, 11]}}, "in_r²SCAN+rVV10": {"geometry": {"about": "A bond here is a distance within 0.4 Å of the sum of two covalent radii, or 0.3 Å with H, and a partial one within about 0.7 Å.", "binding": "Its Al is near enough to the surface's S for a long or partial bond.", "bonds_to_the_surface": {"adsorbate Al (which had bonds to 2 C and 1 O) to surface S (which had bonds to 3 W)": {"ang": [2.88], "bond_index_ICOBI": [0.23]}}, "height_of_its_lowest_Al_over_the_outermost_S_ang": 2.88, "angles_free_and_adsorbed_deg": {"at its bonded Al": [[116.4, 118.4, 125.2], [114.4, 120.9, 121.2]]}, "largest_move_in_the_slab_but_for_H_ang": {"S": 0.03}, "shortest_distance_to_its_periodic_images_ang": 5.82}, "parts_of_the_energy_eV": {"straining_the_slab": 0.0, "straining_the_adsorbate": 0.11, "between_its_periodic_images_without_the_slab": 0.0, "joining_the_two_in_those_shapes": -0.78}, "rVV10's_term_within_the_whole_eV": -0.48, "bader_charges_e": {"net_on_the_adsorbate's_atoms": 0.02, "at_its_closest_bonds_before_and_after": {"adsorbate Al (which had bonds to 2 C and 1 O)": [2.4, 2.41], "surface S (which had bonds to 3 W)": [-0.73, -0.83]}}, "dipole_of_the_free_adsorbate_debye": 0.88, "shift_of_the_vacuum_level_on_adsorption_eV": 0.09, "structure": {"about": "In Å, from the slab's nearest atom, with z along the outward normal.", "cell_ang": [[12.682, 0.0, 0.0], [-6.341, 10.983, 0.0], [0.0, 0.0, 27.0]], "adsorbate": ["Al 1.54 -2.56 2.89", "C 0.40 -4.11 3.17", "H -0.58 -4.04 2.70", "H 0.22 -4.20 4.25", "H 0.86 -5.05 2.86", "C 3.47 -2.64 3.20", "H 3.91 -3.58 2.86", "H 3.63 -2.59 4.29", "H 4.03 -1.82 2.76", "C 1.95 0.48 4.30", "C 0.96 0.29 3.16", "C -0.36 0.98 3.45", "O 0.71 -1.07 2.90", "H 2.12 1.54 4.50", "H 2.91 0.02 4.07", "H 1.55 0.01 5.21", "H 1.40 0.75 2.26", "H -1.06 0.82 2.63", "H -0.80 0.57 4.36", "H -0.22 2.06 3.58"], "nearest_atoms_of_the_slab": ["S 0.00 0.00 0.00", "S 1.59 -2.75 0.02", "S 3.18 0.00 0.02", "S 4.77 -2.75 0.00", "S 1.59 2.74 0.01", "S 0.00 -5.51 0.01", "S -1.58 -2.75 0.01", "S -1.58 2.74 0.01", "S -3.16 0.00 0.01", "S 3.18 -5.50 0.02", "W 1.59 0.91 -1.55"]}}, "orbital_levels_from_the_vacuum_eV": {"about": "A thin slab's edges differ from a thick crystal's, and may be those of either face. An empty level within 1.2 eV of the vacuum is left out.", "r²SCAN+rVV10": {"clean_slab_over_the_whole_zone": {"highest_filled": -5.95, "lowest_empty": -3.98}, "free_adsorbate": {"highest_filled": -6.43}, "clean_slab_on_the_mesh": {"highest_filled": -6.01, "lowest_empty": -3.9}, "with_the_adsorbate_on_the_mesh": {"highest_filled": -6.08, "lowest_empty": -3.99, "shares_of_those_on_the_adsorbate": [0.05, 0.0]}}, "HSE06": {"clean_slab_over_the_whole_zone": {"highest_filled": -6.12, "lowest_empty": -3.79}, "free_adsorbate": {"highest_filled": -7.13}, "clean_slab_on_the_mesh": {"highest_filled": -6.19, "lowest_empty": -3.69}, "with_the_adsorbate_on_the_mesh": {"highest_filled": -6.31, "lowest_empty": -3.82, "shares_of_those_on_the_adsorbate": [0.0, 0.0]}}}, "runs_below": "They are those on the slab with its adsorbate, and any that ran out of memory. The references' had like inputs, and are left out with their warnings. The first steps were stopped after six on purpose, which the DFT code can call a failure.", "run_times": ["run in the DFT code that needed more memory, 2 runs: 39 to 2,147 s each on 8 vCPUs (AMD EPYC, Intel Xeon).", "relaxations with a learned potential, and not DFT (68 atoms): 46 s on one shared H100.", "search for poses with the learned potential PET-MAD-S 1.6.0 and D3 (68 atoms): 844 s on 16 vCPUs (AMD EPYC).", "r²SCAN+rVV10 first steps from several poses in the DFT code, 3 runs (68 atoms): 679 to 1,234 s each on 8 vCPUs (AMD EPYC, Intel Xeon).", "r²SCAN+rVV10 relaxation, 4 runs (68 atoms): 89 to 1,279 s each on 8 vCPUs (Intel Xeon).", "r²SCAN+rVV10 single point, 2 runs (68 atoms): 385 to 633 s each on 8 vCPUs (AMD EPYC, Intel Xeon).", "rev-vdW-DF2 and RPBE single points (68 atoms): 177 s on 8 vCPUs (Intel Xeon).", "HSE06 single point (68 atoms): 1,525 s on 8 vCPUs (Intel Xeon).", "ωB97M-V single point (68 atoms): 1,676 s on 16 vCPUs (AMD EPYC)."]}